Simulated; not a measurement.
{"formula": "K4Ac3BiO8", "space_group": "R-3m", "property": "effective masses", "method": {"name": "r²SCAN without spin–orbit coupling or phonons, as the bare bands' conductivity masses, averaged over each edge's carriers at 300 K", "program": "The DFT code and BoltzTraP2 26.3.1"}, "notes": ["A carrier's mass is the harmonic mean over directions.", "The distance to the next band is the least at one k-point, among the states within 0.1 eV of the edge.", "Spin–orbit coupling on its heavy atoms can change the masses markedly.", "The calculated cell is nearly 4 copies of a smaller one. That folds the bands, so the next band can be the same one, brought from another wavevector.", "The remaining notes are on the crystal's structure and ground state.", "With spin–orbit coupling a gap in r²SCAN is usually too narrow, so it needn't be nearer the real one than the gap without."], "caution": "Some of these results are doubtful; see the notes after them.", "structure": {"cell": {"a": 7.564, "c": 18.799}, "sites": [["K", "3a", 0, 0, 0], ["K", "9e", 0.5, 0, 0], ["Bi", "3b", 0, 0, 0.5], ["Ac", "9d", 0.5, 0, 0.5], ["O", "6c", 0, 0, 0.2328], ["O", "18h", 0.1631, 0.8369, 0.5667]], "relaxed_in": "r²SCAN", "starting_structure": "a calculated one from the Alexandria database"}, "values": {"electron_mass_mₑ": 4.2, "electron_masses_by_direction_mₑ": {"in the ab plane": 5.6, "along c": 2.8}, "electron_density_of_states_mass_mₑ": 3.8, "effective_density_of_conduction_states_at_300_K_per_cm3": 1.8e+20, "distance_to_the_next_conduction_band_eV": 0.45, "hole_mass_mₑ": 2.3, "hole_masses_by_direction_mₑ": {"in the ab plane": 1.6, "along c": 23}, "hole_density_of_states_mass_mₑ": 8.8, "effective_density_of_valence_states_at_300_K_per_cm3": 6.6e+20, "distance_to_the_next_valence_band_eV": 0.41}, "ground_state": {"method": "r²SCAN", "program": "dft", "energy_above_hull_meV_per_atom": 53, "magnetic_order": "none"}, "notes_on_the_results": {"notes": ["The remaining notes are on the crystal's structure and ground state.", "Without spin–orbit coupling, a wide gap in r²SCAN of an oxide of Bi is typically within about 10% of the measured edge of absorption."], "on_the_method": {"known_error": "We have no test on bands as narrow as its electrons', whose masses depend strongly on the functional, and whose real carriers often hop as small polarons."}}, "run_times": {"this_property": ["r²SCAN single point with band energies, 2 runs (16 atoms, 3×3×3 k-mesh): 14 s (bands at 1 k-point) and 30 s (bands at 32 k-points) on 4 vCPUs (Intel Xeon).", "r²SCAN single point with band energies, 4 runs (16 atoms, 3×3×3 k-mesh): from 23 s (bands at 256 k-points) to 60 s (bands at 320 k-points) on 16 vCPUs (Intel Xeon), summing to 2.6 min.", "BoltzTraP2, band interpolation and Boltzmann transport (16 atoms, 7 bands, 445 irreducible k-points): 6 s on 4 vCPUs (AMD EPYC).", "Together these used 45 vCPU-minutes."]}}